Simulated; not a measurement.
{"formula": "SrCu3Ge", "space_group": "P4/nmm", "property": "electric field gradients and quadrupole couplings", "method": {"name": "r²SCAN", "program": "dft", "known_error": "In our tests on 74 crystals, 83 quadrupole couplings of various elements lay typically 10% from the measured ones, and within 25% four times in five, though small ones can be far off."}, "notes": ["The gradients are for atoms at rest. Vzz is the tensor's principal value of largest size. A coupling is the size of eQVzz/h, for the isotope's tabulated quadrupole moment Q (Stone, IAEA, INDC(NDS)-0833, 2021). A site's number counts its element's sites in the structure's order."], "caution": "Some of these results are doubtful; see the notes after them.", "structure": {"origin_choice": 2, "cell": {"a": 5.938, "c": 5.12}, "sites": [["Sr", "2a", 0.75, 0.25, 0], ["Cu", "2c", 0.25, 0.25, 0.2306], ["Cu", "4e", 0, 0, 0.5], ["Ge", "2c", 0.25, 0.25, 0.742]], "relaxed_in": "r²SCAN", "starting_structure": "a guess, made by putting other elements into another crystal's structure, and relaxing or resizing it with learned potentials"}, "values": {"sites": {"Sr": {"Vzz_1e21_V_per_m2": 0.46, "asymmetry": 0.0, "isotope": "87Sr", "quadrupole_coupling_size_MHz": 3.36, "highest_NQR_line_MHz": 0.56}, "Cu1": {"Vzz_1e21_V_per_m2": -2.46, "asymmetry": 0.0, "Vzz_axis": "along c (towards a neighbouring Ge)", "isotope": "63Cu", "quadrupole_coupling_size_MHz": 13.1, "highest_NQR_line_MHz": 6.54}, "Cu2": {"Vzz_1e21_V_per_m2": -3.8, "asymmetry": 0.3, "Vzz_axis": "at 17° to its shortest bond (to Ge)", "isotope": "63Cu", "quadrupole_coupling_size_MHz": 20.2, "highest_NQR_line_MHz": 10.3}, "Ge": {"Vzz_1e21_V_per_m2": 3.87, "asymmetry": 0.0, "isotope": "73Ge", "quadrupole_coupling_size_MHz": 18.3, "highest_NQR_line_MHz": 3.05}}}, "ground_state": {"method": "r²SCAN", "program": "dft", "energy_above_hull_meV_per_atom": 94, "magnetic_order": "none"}, "notes_on_the_results": {"notes": ["By Löwdin's projections, Cu1's d orbitals hold 9.77 electrons, and dxy + dx²−y² − (dxz + dyz)/2 − dz² is +0.05, with z along the axis of Vzz; Cu2's d orbitals hold 9.76 electrons, and dxy + dx²−y² − (dxz + dyz)/2 − dz² is +0.07, with z along the axis of Vzz. These counts move charge from anions to cations, so they compare only between sites with like neighbours, and to about 0.03 electron. A positive imbalance makes Vzz more positive, but uneven p orbitals, which aren't counted, often outweigh it.", "At Sr and Ge, a coarser mesh of k-points may change the gradient by up to a quarter, or by 0.04 × 10²¹ V/m² where it is small."]}, "run_times": {"this_property": ["r²SCAN single point with electric field gradients (10 atoms, 2,156 k-points): 21 s on 16 vCPUs (AMD EPYC).", "r²SCAN single point with electric field gradients (10 atoms, 1,024 k-points): 52 s on 4 vCPUs (Intel Xeon).", "r²SCAN single point (10 atoms, 490 k-points): 27 s on 4 vCPUs (AMD EPYC).", "Together these used 11 vCPU-minutes."]}}